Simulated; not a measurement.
{"formula": "VZn2Al8", "space_group": "C2/m", "property": "orbital make-up of the electronic states", "method": {"name": "r²SCAN, with Löwdin's projections of the states", "program": "our DFT code", "known_error": "In our tests on 61 crystals, our DFT code and VASP agreed within 0.05 eV on a centre and 1 point on a share nine times in ten, but another choice of orbitals often changes a share by 10 to 60% of itself, and typically moves a centre by 0.1 eV, or by 0.3 for an early metal's d and 0.7 for a metal's p."}, "notes": ["Our DFT code projects the states on free atoms' orbitals, made orthogonal by Löwdin's method, and our own script averages over energy, so counts and shares are approximate.", "A shell's centre is the mean energy of the middle 80% of its filled states, over all its element's atoms, and its marks are the means around their 10% and 90% points. Its count includes its share of the bonds, so a formally empty shell has one too.", "In our tests against measurement (in arXiv:1505.05245 and arXiv:2007.11150), r²SCAN put the d states of Zn and Cd 1.6 to 3.2 eV too high.", "Energies are from the Fermi level, and states are counted down to −17 eV. A shell may have gaps between its marks, so its centre is a mean and needn't be a level. Weight in a distant band can pull a mark far out, and the centre too.", "Densities of states are of both spins, and are converged to about 5%, except beside narrow peaks and in dips. Those at the Fermi level are averaged over about 0.1 eV, so beside a steep edge they take in its tail.", "The rest of the states lies in shells that aren't named, such as most elements' outer s, or in no orbital, as between the atoms. Most metals' empty p shells aren't projected on, so their neighbours' counts and shares take in part of that weight.", "The remaining notes are on the crystal's structure and ground state.", "r²SCAN can give a metal moments that are too large, or that the real one lacks, and can choose the wrong order."], "structure": {"cell": {"a": 14.197, "b": 3.84, "c": 6.393, "beta": 103.45}, "sites": [["V", "2a", 0, 0, 0], ["Zn", "4i", 0.28, 0, 0.3839], ["Al", "4i", 0.0918, 0, 0.4337], ["Al", "4i", 0.1804, 0, 0.9001], ["Al", "4i", 0.3637, 0, 0.8318], ["Al", "4i", 0.4559, 0, 0.2748]], "relaxed_in": "r²SCAN", "starting_structure": "a calculated one from the Alexandria database"}, "values": {"filled_shells": {"V 3d": {"electrons_per_atom": 4.1, "centre_eV": -1.65, "lower_mark_eV": -4.1, "upper_mark_eV": -0.4}, "Zn 3d": {"electrons_per_atom": 9.9, "centre_eV": -7.93, "lower_mark_eV": -8.3, "upper_mark_eV": -7.4}, "Al 3p": {"electrons_per_atom": 2.3, "centre_eV": -4.3, "lower_mark_eV": -8.8, "upper_mark_eV": -0.9}}, "states_at_the_fermi_level_per_eV_per_atom": 0.37, "mean_states_per_eV_per_atom_in_ranges_from_the_fermi_level": {"−1.5 to 0 eV": 0.43, "−0.3 to 0 eV": 0.37, "0 to 0.3 eV": 0.35, "0 to 1.5 eV": 0.42}, "shares_at_the_fermi_level_percent": {"Al 3p": 46, "V 3d": 26, "Zn 3d": 1, "the rest": 27}, "states_at_the_fermi_level_per_eV_per_atom_of_its_element": {"V 3d": 1.06, "Zn 3d": 0.015, "Al 3p": 0.23}}, "ground_state": {"method": "r²SCAN", "program": "our DFT code", "energy_above_hull_meV_per_atom": 62, "magnetic_order": "antiferromagnetic"}, "notes_on_the_results": {"notes": ["Within 1.5 eV of the Fermi level the density of states, per eV and atom and averaged over about 0.1 eV, is highest (0.52) at +1.10 eV. Within 1.5 eV of the Fermi level it is lowest (0.33) at +0.20 eV."]}, "run_times": {"this_property": ["Our DFT code, r²SCAN single point with density of states (22 atoms, 150 k-points, 990-point k-mesh for the density of states, spin-polarised): 2.5 min on 16 vCPUs (Intel Xeon)."]}}